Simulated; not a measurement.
{"reaction": "Ni(hfac)2 → Ni(hfac) + hfac", "what": "Loss of hfac from bis(hexafluoroacetylacetonato)nickel as a radical, in the gas", "ligands": {"hfac": "hexafluoroacetylacetonato"}, "about": "Each species is calculated as one uncharged molecule in vacuum, in its lowest form found, whatever its form in a real solid, liquid or vapour. Molecules are chosen to fill series, and some have never been made.", "series": ["Loss of hfac from M(hfac)2 as a radical, in the gas", "Loss of X from NiX2 as a radical, in the gas"], "method": {"program": "The DFT code, in Gaussian basis sets, with all electrons and scalar relativity (X2C).", "structures": "Shapes, conformers and spins were searched with the learned potential OrbMol-v2. The lowest few of each spin were then relaxed in PBE0-D3(BJ), which also gave the harmonic vibrations. That used x2c-TZVPPall on C and H, and the energies' basis on other atoms.", "energies": "Single points on those structures, each with a search for lower electronic states, in x2c-TZVPPall (quadruple zeta from K on) with added diffuse functions, and with no counterpoise correction. Open shells are unrestricted, and so is a singlet where that lowers it. Each species has the spin that is lowest in ωB97M-V, which is the main method. ωB97M(2) is a double hybrid. Its second-order term can fail badly for a partly filled d shell, above all in the first row.", "thermal_terms": "An ideal gas at 1 bar, of rigid rotors with PBE0-D3(BJ)'s unscaled harmonic vibrations. The entropy of modes under about 100 cm⁻¹ is damped by Grimme's formula. Only one conformer counts, so entropies and free energies of floppy molecules are rough. All the methods share these terms, and the spin–orbit shift.", "charges_and_bond_orders": "Intrinsic charges and spin populations come from the DFT code's own form of intrinsic atomic orbitals, and bond orders are Wiberg–Mayer indices in similar orbitals.", "spin_orbit_coupling": "Only degenerate radicals' first-order lowering is counted, from their PBE0 orbitals, or for a free atom from the DFT code's built-in PBE atom."}, "check_against_measurements": "This reaction counts as unchecked, as the check had too few cases like it. On 30 measured transition metals' bond enthalpies (nearly all to F, Cl or methyl, and none of them to Zr or Hf), ωB97M-V is off by a mean of 18 kJ/mol (4.8%), and passes the marks that were set beforehand.", "check_of_the_search": "Of 139 random reactions that were searched again, with 2.5 times the effort and other random starts, 0 of 263 species and 2 of 32 saddles came out over 4 kJ/mol lower. The largest fall in a barrier was 41 kJ/mol (13%). The reaction enthalpies moved by a mean of 0.1 kJ/mol (0.04%). That leaves out 1 whose repeat hadn't ended.", "doubts": ["Some of these results are doubtful; see the notes after them."], "products_less_reactants": {"enthalpy_at_298_K_kJ_per_mol": {"ωB97M-V": 374.0, "PBE0-D3(BJ)": 375.9, "r²SCAN-D4": 391.5, "ωB97M(2)": 345.1}, "agreement": "The 4 values agree on its sign. They span 46 kJ/mol, or 12% of ωB97M-V's.", "its_parts_kJ_per_mol": {"ωB97M-V electronic energy": 385.4, "spin–orbit shift": 0.0, "PBE0-D3(BJ) zero-point energy": -11.6, "heating to 298 K": 0.1}, "PBE0-D3(BJ)_entropy_at_298_K_J_per_mol_K": 207, "ωB97M-V_Gibbs_energy_at_1_bar_kJ_per_mol": {"298 K": 312, "500 K": 268, "700 K": 223}, "D3(BJ)_dispersion's_part_of_PBE0's_value_kJ_per_mol": 12.4}, "the_broken_bond_in_PBE0-D3(BJ)": {"ligand": "hfac", "binds": "by 2 of its 2 possible donor atoms", "distances_Å": {"Ni–O": [1.91, 1.926]}, "sum_of_those_bonds'_orders": 0.6, "ligand's_intrinsic_charge_e": -0.67, "ligand's_Bader_charge_e": -0.68, "electronic_energy_to_part_the_unrelaxed_fragments_kJ_per_mol": 434, "their_relaxation_afterwards_kJ_per_mol": {"the rest": -14, "the ligand": -33}}, "ceilings_on_the_rate": {"method": "A rough ceiling, as no path was searched: the equilibrium constant, times the rate at which the two products would rejoin if every collision of hard spheres 5 Å across did so, and at most kT/h. A barrier to rejoining, a change of spin or the need to line up makes the real rate lower, perhaps by powers of ten. It's the forward rate alone, in the high-pressure limit, so a small molecule at a reactor's pressure can be far slower, and a surface far faster. The rates aren't checked against measurements, and an error of 10 kJ/mol changes one 8-fold at 300 °C. The methods share their entropies, whose error can be tenfold too, and isn't in the spread.", "200 °C": {"log10_of_the_rate_per_s": {"ωB97M-V": -20.7, "PBE0-D3(BJ)": -20.9, "r²SCAN-D4": -22.6, "ωB97M(2)": -17.5}, "spread_across_methods_in_powers_of_ten": 5.1, "in_ωB97M-V": {"set_by": "the products' parting", "ΔH_kJ_per_mol": 373, "log10_of_the_prefactor_of_exp(−ΔH/RT)_per_s": 20.4}}, "300 °C": {"log10_of_the_rate_per_s": {"ωB97M-V": -13.4, "PBE0-D3(BJ)": -13.6, "r²SCAN-D4": -15.0, "ωB97M(2)": -10.8}, "spread_across_methods_in_powers_of_ten": 4.2, "in_ωB97M-V": {"set_by": "the products' parting", "ΔH_kJ_per_mol": 371, "log10_of_the_prefactor_of_exp(−ΔH/RT)_per_s": 20.4}}, "400 °C": {"log10_of_the_rate_per_s": {"ωB97M-V": -8.3, "PBE0-D3(BJ)": -8.5, "r²SCAN-D4": -9.7, "ωB97M(2)": -6.1}, "spread_across_methods_in_powers_of_ten": 3.6, "in_ωB97M-V": {"set_by": "the products' parting", "ΔH_kJ_per_mol": 370, "log10_of_the_prefactor_of_exp(−ΔH/RT)_per_s": 20.4}}}, "species": [{"species": "Ni(hfac)2", "name": "bis(hexafluoroacetylacetonato)nickel", "formula": "C10H2F12NiO4", "spin": "triplet", "⟨S²⟩_in_ωB97M-V": 2.005, "spins_tried": ["singlet", "triplet"], "electronic_energies_of_other_low_spins_over_this_one_kJ_per_mol": {"broken-symmetry singlet (a mixture of spins, with ⟨S²⟩ = 0.28 in ωB97M-V)": {"ωB97M-V": 1.9, "PBE0-D3(BJ)": 4.0, "r²SCAN-D4": -15.6, "ωB97M(2)": -34.7}}, "starts_relaxed": {"by the learned potential": 66, "by DFT, until clearly higher": 7}, "in_PBE0-D3(BJ)": {"bonds_to_the_centre": [{"ligand": "hfac", "count": 2, "binds": "by 2 of its 2 possible donor atoms", "distances_Å": {"Ni–O": [1.91, 1.926]}, "sum_of_those_bonds'_orders": 0.6, "ligand's_intrinsic_charge_e": -0.67}], "angles_degrees": {"O–Ni–O": [94, 104, 107, 150]}, "centre's_charge_e": {"intrinsic": 1.34, "Bader": 1.36}, "centre's_intrinsic_spin_population": 1.71, "dipole_moment_D": 0.5, "highest_filled_level_eV": -8.22, "orbital_gap_eV": 5.06, "zero_point_energy_kJ_per_mol": 356.0, "entropy_at_298_K_J_per_mol_K": 729, "strongest_harmonic_infrared_bands_[cm⁻¹,km/mol]": [[1205, 850], [1243, 1017], [1280, 963], [1528, 586], [1691, 768]], "atoms_Å": "Ni 0.000 0.000 0.000; F -3.389 -1.049 2.962; C -2.145 -1.271 3.381; F -2.145 -2.396 4.096; F -1.789 -0.272 4.184; C -1.193 -1.341 2.176; O -1.158 -0.278 1.514; C -0.504 -2.527 1.932; C 0.327 -2.672 0.829; C 0.996 -4.032 0.572; F 0.582 -4.524 -0.595; F 2.317 -3.889 0.520; F 0.712 -4.924 1.520; O 0.614 -1.808 -0.037; H -0.644 -3.362 2.598; F -2.422 3.687 -1.143; C -1.168 3.700 -1.587; F -1.179 3.385 -2.881; F -0.700 4.941 -1.468; C -0.323 2.678 -0.810; O -0.771 1.507 -0.885; C 0.812 3.114 -0.139; C 1.655 2.224 0.522; C 2.928 2.767 1.193; F 3.033 4.091 1.087; F 2.928 2.455 2.486; F 4.004 2.221 0.630; O 1.527 0.983 0.641; H 1.063 4.161 -0.155"}}, {"species": "Ni(hfac)", "name": "(hexafluoroacetylacetonato)nickel", "formula": "C5HF6NiO2", "spin": "doublet", "⟨S²⟩_in_ωB97M-V": 0.764, "spins_tried": ["doublet", "quartet"], "starts_relaxed": {"by the learned potential": 30, "by DFT, until clearly higher": 4}, "in_PBE0-D3(BJ)": {"bonds_to_the_centre": [{"ligand": "hfac", "count": 1, "binds": "by 2 of its 2 possible donor atoms", "distances_Å": {"Ni–O": [1.849, 1.849]}, "sum_of_those_bonds'_orders": 0.72, "ligand's_intrinsic_charge_e": -0.73}], "angles_degrees": {"O–Ni–O": [107]}, "centre's_charge_e": {"intrinsic": 0.73, "Bader": 0.77}, "centre's_intrinsic_spin_population": 0.93, "dipole_moment_D": 2.71, "highest_filled_level_eV": -6.57, "orbital_gap_eV": 3.92, "zero_point_energy_kJ_per_mol": 177.4, "entropy_at_298_K_J_per_mol_K": 475, "strongest_harmonic_infrared_bands_[cm⁻¹,km/mol]": [[1194, 512], [1223, 227], [1236, 423], [1286, 420], [1524, 306]], "atoms_Å": "Ni 0.000 0.000 0.000; F -3.321 2.821 1.140; C -2.804 2.061 2.105; F -3.672 1.083 2.369; F -2.691 2.813 3.201; C -1.463 1.468 1.649; O -1.572 0.754 0.616; C -0.317 1.764 2.388; C 0.966 1.300 2.096; C 2.124 1.719 3.012; F 3.044 2.385 2.311; F 1.731 2.502 4.017; F 2.708 0.642 3.536; O 1.337 0.553 1.151; H -0.431 2.400 3.250"}}, {"species": "hfac", "name": "the neutral radical of the hexafluoroacetylacetonato ligand", "formula": "C5HF6O2", "smiles": "[O]C(=CC(=O)C(F)(F)F)C(F)(F)F", "spin": "doublet", "⟨S²⟩_in_ωB97M-V": 0.775}], "notes_on_the_results": {"doubts": ["The methods disagree on the spin of Ni(hfac)2: the broken-symmetry singlet (a mixture of spins, with ⟨S²⟩ = 0.28 in ωB97M-V) is lower in r²SCAN-D4 and ωB97M(2). Every value is for the triplet."]}, "run_times": ["search over shapes, conformers and spins, with the learned potential OrbMol-v2, 3 runs (14 to 29 atoms): 35 to 585 s each on 4 vCPUs (AMD EPYC, Intel Xeon).", "PBE0-D3(BJ) relaxations and vibrations, in the DFT code (29 atoms): 15,217 s on 16 vCPUs (AMD EPYC).", "single points in four functionals, with PBE0's charges and bond orders, in the DFT code, 2 runs (29 atoms): 942 to 1,540 s each on 16 vCPUs (AMD EPYC).", "PBE0-D3(BJ) relaxations and vibrations, in the DFT code, 2 runs (14 to 15 atoms): 222 to 1,711 s each on 8 vCPUs (AMD EPYC).", "single points in four functionals, with PBE0's charges and bond orders, in the DFT code, 2 runs (14 to 15 atoms): 73 to 559 s each on 8 vCPUs (AMD EPYC).", "PBE0-D3(BJ) single points of the two unrelaxed fragments, in the DFT code (15 atoms): 36 s on 16 vCPUs (AMD EPYC)."]}